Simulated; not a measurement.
{"reaction": "GeMe(NH2)3 → GeMe(NH2)2 + NH2", "what": "Loss of NH2 from triamino(methyl)germane as a radical, in the gas", "ligands": {"Me": "methyl", "NH2": "amido"}, "about": "Each species is calculated as one uncharged molecule in vacuum, in its lowest form found, whatever its form in a real solid, liquid or vapour. Molecules are chosen to fill series, and some have never been made.", "series": ["Loss of NH2 from MMe(NH2)3 as a radical, in the gas", "Loss of X from GeMeX3 as a radical, in the gas", "Loss of NH2 from Ge(NH2)3Z as a radical, in the gas", "Loss of NH2 from Ge(NH2)ₙMe₄₋ₙ as a radical, in the gas"], "method": {"program": "The DFT code, in Gaussian basis sets, with all electrons and scalar relativity (X2C).", "structures": "Shapes, conformers and spins were searched with the learned potential OrbMol-v2. The lowest few of each spin were then relaxed in PBE0-D3(BJ), which also gave the harmonic vibrations. That used x2c-TZVPPall on C and H, and the energies' basis on other atoms.", "energies": "Single points on those structures, each with a search for lower electronic states, in x2c-TZVPPall (quadruple zeta from K on) with added diffuse functions, and with no counterpoise correction. Open shells are unrestricted, and so is a singlet where that lowers it. Each species has the spin that is lowest in ωB97M-V, which is the main method. ωB97M(2) is a double hybrid.", "CCSD(T)": "On restricted Hartree–Fock orbitals, in x2c-TZVPPall, plus MP2's change on going to x2c-QZVPPall with added diffuse functions. Hf to Hg instead have cc-pwCVTZ-PP and cc-pwCVQZ-PP, with core potentials. The valence is correlated, with any shells just under it, and the rest is frozen. It isn't extrapolated to a complete basis.", "thermal_terms": "An ideal gas at 1 bar, of rigid rotors with PBE0-D3(BJ)'s unscaled harmonic vibrations. The entropy of modes under about 100 cm⁻¹ is damped by Grimme's formula. Only one conformer counts, so entropies and free energies of floppy molecules are rough. All the methods share these terms, and the spin–orbit shift.", "charges_and_bond_orders": "Intrinsic charges and spin populations come from the DFT code's own form of intrinsic atomic orbitals, and bond orders are Wiberg–Mayer indices in similar orbitals.", "spin_orbit_coupling": "Only degenerate radicals' first-order lowering is counted, from their PBE0 orbitals, or for a free atom from the DFT code's built-in PBE atom."}, "check_against_measurements": "This reaction counts as unchecked, as the check had too few cases like it. On 36 measured main-group bond enthalpies (nearly all to H, halogens or alkyls, and none of them to Ga or In), ωB97M-V is off by a mean of 10 kJ/mol (3.1%), and passes the marks that were set beforehand.", "check_of_the_search": "Of 139 random reactions that were searched again, with 2.5 times the effort and other random starts, 0 of 263 species and 2 of 32 saddles came out over 4 kJ/mol lower. The largest fall in a barrier was 41 kJ/mol (13%). The reaction enthalpies moved by a mean of 0.1 kJ/mol (0.04%). That leaves out 1 whose repeat hadn't ended.", "products_less_reactants": {"enthalpy_at_298_K_kJ_per_mol": {"ωB97M-V": 366.5, "PBE0-D3(BJ)": 353.7, "r²SCAN-D4": 339.6, "ωB97M(2)": 376.1, "CCSD(T)": 372.8}, "agreement": "The 5 values agree on its sign. They span 37 kJ/mol, or 10% of ωB97M-V's.", "its_parts_kJ_per_mol": {"ωB97M-V electronic energy": 382.5, "spin–orbit shift": 0.0, "PBE0-D3(BJ) zero-point energy": -21.5, "heating to 298 K": 5.5}, "PBE0-D3(BJ)_entropy_at_298_K_J_per_mol_K": 177, "ωB97M-V_Gibbs_energy_at_1_bar_kJ_per_mol": {"298 K": 314, "500 K": 278, "700 K": 244}, "D3(BJ)_dispersion's_part_of_PBE0's_value_kJ_per_mol": 6.2}, "the_broken_bond_in_PBE0-D3(BJ)": {"ligand": "NH2", "distances_Å": {"Ge–N": 1.836}, "bond_order": 0.86, "relaxed_force_constant_N_per_m": 312, "ligand's_intrinsic_charge_e": -0.36, "ligand's_Bader_charge_e": -0.56, "electronic_energy_to_part_the_unrelaxed_fragments_kJ_per_mol": 381, "their_relaxation_afterwards_kJ_per_mol": {"the rest": -9, "the ligand": -3}}, "ceilings_on_the_rate": {"method": "A rough ceiling, as no path was searched: the equilibrium constant, times the rate at which the two products would rejoin if every collision of hard spheres 5 Å across did so, and at most kT/h. A barrier to rejoining, a change of spin or the need to line up makes the real rate lower, perhaps by powers of ten. It's the forward rate alone, in the high-pressure limit, so a small molecule at a reactor's pressure can be far slower, and a surface far faster. The rates aren't checked against measurements, and an error of 10 kJ/mol changes one 8-fold at 300 °C. The methods share their entropies, whose error can be tenfold too, and isn't in the spread.", "200 °C": {"log10_of_the_rate_per_s": {"ωB97M-V": -21.2, "PBE0-D3(BJ)": -19.8, "r²SCAN-D4": -18.3, "ωB97M(2)": -22.3, "CCSD(T)": -21.9}, "spread_across_methods_in_powers_of_ten": 4.0, "in_ωB97M-V": {"set_by": "the products' parting", "ΔH_kJ_per_mol": 366, "log10_of_the_prefactor_of_exp(−ΔH/RT)_per_s": 19.2}}, "300 °C": {"log10_of_the_rate_per_s": {"ωB97M-V": -14.2, "PBE0-D3(BJ)": -13.1, "r²SCAN-D4": -11.8, "ωB97M(2)": -15.1, "CCSD(T)": -14.8}, "spread_across_methods_in_powers_of_ten": 3.3, "in_ωB97M-V": {"set_by": "the products' parting", "ΔH_kJ_per_mol": 365, "log10_of_the_prefactor_of_exp(−ΔH/RT)_per_s": 19.1}}, "400 °C": {"log10_of_the_rate_per_s": {"ωB97M-V": -9.3, "PBE0-D3(BJ)": -8.3, "r²SCAN-D4": -7.2, "ωB97M(2)": -10.1, "CCSD(T)": -9.8}, "spread_across_methods_in_powers_of_ten": 2.8, "in_ωB97M-V": {"set_by": "the products' parting", "ΔH_kJ_per_mol": 364, "log10_of_the_prefactor_of_exp(−ΔH/RT)_per_s": 18.9}}}, "species": [{"species": "GeMe(NH2)3", "name": "triamino(methyl)germane", "formula": "CH9GeN3", "spin": "singlet", "starts_relaxed": {"by the learned potential": 32, "by DFT, until clearly higher": 3}, "in_PBE0-D3(BJ)": {"bonds_to_the_centre": [{"ligand": "Me", "count": 1, "distances_Å": {"Ge–C": 1.938}, "bond_order": 0.86, "relaxed_force_constant_N_per_m": 267, "ligand's_intrinsic_charge_e": -0.26}, {"ligand": "NH2", "count": 2, "distances_Å": {"Ge–N": 1.836}, "bond_order": 0.86, "relaxed_force_constant_N_per_m": 312, "ligand's_intrinsic_charge_e": -0.36}, {"ligand": "NH2", "count": 1, "distances_Å": {"Ge–N": 1.825}, "bond_order": 0.88, "relaxed_force_constant_N_per_m": 334, "ligand's_intrinsic_charge_e": -0.34}], "angles_degrees": {"C–Ge–N": [107, 119], "N–Ge–N": [102, 120]}, "centre's_charge_e": {"intrinsic": 1.31, "Bader": 2.06}, "dipole_moment_D": 1.16, "highest_filled_level_eV": -6.8, "orbital_gap_eV": 6.35, "zero_point_energy_kJ_per_mol": 301.5, "entropy_at_298_K_J_per_mol_K": 379, "strongest_harmonic_infrared_bands_[cm⁻¹,km/mol]": [[528, 332], [551, 132], [681, 115], [913, 51], [1569, 103]], "atoms_Å": "Ge 0.000 0.000 0.000; C 1.059 0.373 -1.580; H 1.792 1.149 -1.361; H 0.412 0.709 -2.390; H 1.589 -0.523 -1.908; N -1.307 -1.192 -0.493; H -1.900 -1.497 0.266; H -0.984 -2.003 -0.999; N -0.979 1.340 0.759; H -0.432 2.104 1.128; H -1.715 1.706 0.173; N 1.172 -0.424 1.349; H 0.724 -0.682 2.216; H 1.860 -1.126 1.118"}}, {"species": "GeMe(NH2)2", "name": "diamido(methyl)germanium", "formula": "CH7GeN2", "spin": "doublet", "⟨S²⟩_in_ωB97M-V": 0.754, "starts_relaxed": {"by the learned potential": 32, "by DFT, until clearly higher": 2}, "in_PBE0-D3(BJ)": {"bonds_to_the_centre": [{"ligand": "Me", "count": 1, "distances_Å": {"Ge–C": 1.964}, "bond_order": 0.92, "relaxed_force_constant_N_per_m": 225, "ligand's_intrinsic_charge_e": -0.23}, {"ligand": "NH2", "count": 2, "distances_Å": {"Ge–N": 1.849}, "bond_order": 0.97, "relaxed_force_constant_N_per_m": 293, "ligand's_intrinsic_charge_e": -0.31}], "angles_degrees": {"C–Ge–N": [106, 108], "N–Ge–N": [103]}, "centre's_charge_e": {"intrinsic": 0.85, "Bader": 1.37}, "centre's_intrinsic_spin_population": 0.62, "dipole_moment_D": 1.16, "highest_filled_level_eV": -5.03, "orbital_gap_eV": 2.99, "zero_point_energy_kJ_per_mol": 229.6, "entropy_at_298_K_J_per_mol_K": 361, "strongest_harmonic_infrared_bands_[cm⁻¹,km/mol]": [[542, 85], [577, 197], [664, 84], [1564, 38], [3555, 30]], "atoms_Å": "Ge 0.000 0.000 0.000; C 1.471 -1.205 0.491; H 2.230 -0.617 1.009; H 1.110 -2.003 1.140; H 1.903 -1.644 -0.406; N -0.464 0.901 1.546; H -1.300 1.466 1.479; H -0.558 0.302 2.356; N 0.688 1.344 -1.073; H 0.636 1.161 -2.066; H 0.273 2.250 -0.894"}}, {"species": "NH2", "name": "aminyl radical", "formula": "H2N", "smiles": "[NH2]", "spin": "doublet", "⟨S²⟩_in_ωB97M-V": 0.753}], "run_times": ["search over shapes, conformers and spins, with the learned potential OrbMol-v2, 3 runs (3 to 14 atoms): 13 to 78 s each on 4 vCPUs (AMD EPYC).", "PBE0-D3(BJ) relaxations and vibrations, in the DFT code, 3 runs (3 to 14 atoms): 11 to 228 s each on 4 vCPUs (AMD EPYC).", "single points in four functionals, with PBE0's charges and bond orders, in the DFT code, 3 runs (3 to 14 atoms): 13 to 107 s each on 4 vCPUs (AMD EPYC).", "CCSD(T) in a triple-zeta basis, and MP2 in a quadruple-zeta one, in the DFT code, 2 runs (11 to 14 atoms): 65 to 120 s each on 16 vCPUs (AMD EPYC).", "CCSD(T) in a triple-zeta basis, and MP2 in a quadruple-zeta one, in the DFT code (3 atoms): 6 s on 4 vCPUs (AMD EPYC).", "PBE0-D3(BJ) single points of the two unrelaxed fragments, in the DFT code (11 atoms): 7 s on 4 vCPUs (AMD EPYC)."]}